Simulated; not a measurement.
{"formula": "Ca2AlNbO6", "space_group": "I4/m", "property": "relaxed structure and formation energy", "method": {"name": "r²SCAN", "program": "dft", "known_error": "On oxides and halides in our tests, it missed measured formation enthalpies by 0.07 eV per atom and volumes by 1% on average. Its competing phases and elements may have used any of our builds. Put on one zero, their energies agreed within 0.13 meV per atom in nine of ten, but about one magnetic run in fifty ended in another state."}, "notes": ["A learned potential took the relaxation's first steps, and DFT finished it. No distortion of lower symmetry was looked for, except any that an order of spins or orbitals brings, so the crystal may be unstable against one.", "The hull is built from a list of measured and predicted phases of these elements, in the same method. Most of those were relaxed by a learned potential and then loosely by DFT, which in a few left the potential's cell as it was.", "In our tests the cohesive energies of 22 transition metals missed by 0.4 eV per atom on average, and a compound carries its elements' errors in proportion.", "A label such as O1 counts that element's sites, in the structure's order.", "The formation energy is relative to fcc Ca, fcc Al, bcc Nb and O₂ molecules.", "In a wide-gap oxide of Ti, V, Nb, Ta, Mo or W, the gap in r²SCAN is typically 0 to 15% below the measured edge of absorption, by our tests."], "values": {"formation_energy_eV_per_atom": -3.272, "energy_above_hull_meV_per_atom": 15, "cohesive_energy_eV_per_atom": 6.4, "band_gap_eV": 3.84, "gap_is_direct": false, "least_direct_gap_eV": 3.88, "density_g_per_cm3": 4.43, "volume_Å3_per_atom": 11.09, "magnetic_order": "none", "dimensions_of_bonding": 3, "is_polar": false, "nearest_neighbours_Å": {"Al–O": 1.89, "Nb–O": 1.97, "Ca–O": 2.44}, "neighbours": {"Ca": "12 O (4 at 2.44, 4 at 2.68 and 4 at 3.01 Å) [distorted CaO₁₂ cuboctahedron]", "Al": "6 O (2 at 1.89 and 4 at 1.90 Å) [AlO₆ octahedron]", "Nb": "6 O (2 at 1.97 and 4 at 1.98 Å) [NbO₆ octahedron]", "O1": "1 Al at 1.89 Å, 1 Nb at 1.97 Å (Al–O–Nb 180°) and 4 Ca at 2.68 Å", "O2": "1 Al at 1.90 Å, 1 Nb at 1.98 Å (Al–O–Nb 156°) and 4 Ca (2 at 2.44 and 2 at 3.01 Å)"}, "shortest_distances_of_other_pairs_Å": {"Ca–Al": 3.3, "Ca–Nb": 3.3, "Ca–Ca": 3.79, "Al–Nb": 3.79}, "lowest_mixture_of_other_formulas": [{"formula": "Ca4Nb2O9", "space_group": "P2_1/c", "share_of_atoms": 0.375, "formation_energy_eV_per_atom": -3.243, "structure_is_from": "the Materials Project"}, {"formula": "CaAl2O4", "space_group": "P2_1/m", "share_of_atoms": 0.35, "formation_energy_eV_per_atom": -3.327, "structure_is_from": "the Materials Project"}, {"formula": "Ca2Nb2O7", "space_group": "P2_1", "share_of_atoms": 0.275, "formation_energy_eV_per_atom": -3.2, "structure_is_from": "the Materials Project"}], "energy_above_that_mixture_meV_per_atom": -11}, "structure": {"cell": {"a": 5.359, "c": 7.725}, "sites": [["Ca", "4d", 0, 0.5, 0.25], ["Al", "2a", 0, 0, 0], ["Nb", "2b", 0, 0, 0.5], ["O", "4e", 0, 0, 0.2447], ["O", "8h", 0.1911, 0.2988, 0]], "relaxed_in": "r²SCAN", "before_relaxation": {"source": "a calculated one, made by putting other elements into a structure from the Materials Project or the Crystallography Open Database and relaxing it with the learned potential PET-OMat", "space_group": "I4/m", "cell": {"a": 5.427, "c": 7.813}, "sites": [["Ca", "4d", 0, 0.5, 0.25], ["Al", "2a", 0, 0, 0], ["Nb", "2b", 0, 0, 0.5], ["O", "4e", 0, 0, 0.2439], ["O", "8h", 0.1881, 0.3003, 0]]}}, "notes_on_the_results": {"notes": ["Through its 12 O, Ca shares faces with 6 Ca, 4 Al and 4 Nb, and corners with 12 Ca. Through its 6 O, Al shares faces with 8 Ca, and corners with 6 Nb. Through its 6 O, Nb shares faces with 8 Ca, and corners with 6 Al.", "The crystal lies 15 meV per atom above another structure of this formula, one from Alexandria in space group P2_1/c. That structure has a formation energy of −3.287 eV per atom and 11.1 Å³ per atom, and is listed with 20 atoms in its primitive cell. On its own mesh of k-points, that structure's gap is 4.0 eV in r²SCAN.", "No moments survive from a start with parallel spins.", "The band gap is indirect, from a point near k = (0.3, 0.3, 0) to Γ. The least direct gap lies at a point near k = (0.17, 0.17, 0). Here k is in the reciprocal axes of the conventional cell."]}, "run_times": {"relaxation_and_ground_state": ["r²SCAN single point, 2 runs (10 atoms): 9 s (75 k-points, spin-polarised) and 10 s (7×7×7 k-mesh) on 4 vCPUs (AMD EPYC).", "r²SCAN relaxation (10 atoms, 75 k-points, 4 steps): 10 s on 4 vCPUs (AMD EPYC).", "r²SCAN single point with band energies, 2 runs (10 atoms, 75 k-points): 7 s (bands at 23 k-points) and 8 s (bands at 79 k-points) on 4 vCPUs (AMD EPYC).", "Together these used 2.9 vCPU-minutes."]}}